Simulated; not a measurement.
{"formula": "Na3CeSc2S6", "space_group": "C2/m", "property": "magnetic ordering temperature, exchange couplings and magnons", "method": {"name": "r²SCAN fit to collinear orders' energies, with a classical Monte Carlo", "program": "The DFT code and UppASD 6.0.2", "known_error": "Our tests had too few crystals with such spins to give its error."}, "notes": ["These values belong to the calculated collinear order, which may well not be the real one, and another order would have others.", "The couplings are from the energies of collinear orders, with the relaxed crystal held. 10 runs were made, in cells of up to 24 atoms. The k-meshes have 40 to 50 points.", "The Curie–Weiss temperature is much rougher than an ordering temperature, and can have the wrong sign where couplings compete.", "With the same couplings, quantum spins S would have mean-field and Curie–Weiss temperatures (S + 1)/S times as large as these classical ones.", "The remaining notes are on the crystal's structure and ground state.", "r²SCAN leaves the 4f electron of trivalent Ce at the Fermi level, which can make an insulator a metal. A partly filled 4f shell has several states in r²SCAN, and a calculation can end in one that is up to 0.1 eV per atom above the lowest.", "Beside the open 4f shell of trivalent Ce, Eu or Yb, the gap in r²SCAN usually opens at the 4f levels, and was 4 to 8 times too narrow in our tests on five oxides.", "r²SCAN can choose the wrong magnetic order, or give one to a crystal that really has none."], "caution": "Some of these results are doubtful; see the notes after them.", "values": {"curie_temperature_K": null}, "structure": {"cell": {"a": 6.757, "b": 11.711, "c": 6.971, "beta": 109.01}, "sites": [["Na", "2a", 0, 0, 0], ["Na", "4g", 0, 0.3359, 0], ["Ce", "2d", 0, 0.5, 0.5], ["Sc", "4h", 0, 0.1674, 0.5], ["S", "4i", 0.2191, 0, 0.7233], ["S", "8j", 0.2523, 0.3222, 0.7219]], "relaxed_in": "r²SCAN", "starting_structure": "a calculated one from the Alexandria database"}, "ground_state": {"method": "r²SCAN", "program": "dft", "energy_above_hull_meV_per_atom": 24, "magnetic_order": "ferromagnetic", "kind_of_order_is_decided_in_this_method": false}, "notes_on_the_results": {"notes": ["Those differ slightly, which adds to the error of any difference between the runs, and can by itself fail a check.", "Because of the f moments of Ce, none of the figures below is given as a value.", "They are fitted to E = −Σ J e·e over pairs of unit vectors, so a positive J favours parallel spins. There are 5 couplings, out to 8.9 Å, which take in those of longer bonds. They have as many terms as there are energies, so nothing tests the fit. The spins are Ce 1.0 μB, by the orders' net moments. Spin–orbit coupling is left out, and the functional describes the f moments of Ce badly, so what follows may be far from the truth.", "The chief couplings in meV, each with the first atom's number of such neighbours: Ce–Ce +0.15 (4 at 6.76 Å), +0.14 (2 at 6.76 Å), 0.00 (2 at 6.97 Å), 0.00 (2 at 7.97 Å), 0.00 (4 at 8.89 Å).", "All of one atom's couplings add up to: Ce +0.90 meV.", "In the model this order is stable against every small turn, so no spiral, canting or other order lies lower.", "In a classical Monte Carlo (UppASD) it orders at 2.1 K, against 3.5 K in mean field. The Curie–Weiss temperature is +3.5 K for these classical spins.", "Magnons, by UppASD's linear spin-wave theory without anisotropy: their band is 2.7 meV wide, and the stiffness D of ħω = Dq² is 6.6 meV Å², the geometric mean of three principal values that run from 0.69 to 21. That is an exchange stiffness A of 0.01 pJ/m.", "The remaining notes are on the crystal's structure and ground state.", "The magnetic order is undecided, since the lowest states are too close to rank with confidence."]}, "run_times": {"this_property": ["r²SCAN single point, 6 runs (24 atoms, 40 k-points, spin-polarised): 21 to 62 s each on 16 vCPUs (Intel Xeon), summing to 4.0 min.", "r²SCAN single point, 4 runs (24 atoms, spin-polarised): from 41 s (48 k-points) to 50 s (50 k-points) on 16 vCPUs (Intel Xeon), summing to 3.2 min.", "UppASD, classical Heisenberg Monte Carlo temperature scan with the model's ground state and spin waves (1 spin and 7 couplings per cell, supercells of some thousands of spins): 21 s on 16 vCPUs (AMD EPYC).", "Together these used 2.0 vCPU-hours."]}}